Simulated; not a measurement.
{"formula": "RuSnSb6", "space_group": "C2/m", "property": "plasma frequency and Fermi velocity", "method": {"name": "r²SCAN+rVV10", "program": "The DFT code and BoltzTraP2 26.3.1", "known_error": "In our tests on 28 metals, its plasma frequencies missed the measured ones by 13% in the median and were mostly too high, most of all in the magnets Fe and FeSn, at 1.7 and 2.6 times the measured."}, "notes": ["BoltzTraP2 interpolated the bands from 2663 irreducible k-points. The sums over the Fermi surface are at 300 K, without spin–orbit coupling. The plasma frequency is Drude's, unscreened. All electrons are taken to have one mean free path λ, which isn't calculated. Correlations that make electrons heavier are left out."], "values": {"plasma_frequency_eV": 1.75, "rms_fermi_velocity_1e5_m_per_s": 3.51, "resistivity_times_mean_free_path_1e-16_ohm_m2": 64.0, "lowest_plasma_frequency_eV": 1.12, "highest_plasma_frequency_eV": 2.3, "resistivity_times_mean_free_path_along_best_axis_1e-16_ohm_m2": 40.2, "resistivity_times_mean_free_path_along_worst_axis_1e-16_ohm_m2": 141}, "structure": {"cell": {"a": 13.707, "b": 9.569, "c": 9.778, "beta": 134.4}, "sites": [["Ru", "4e", 0.25, 0.25, 0], ["Sn", "4f", 0.25, 0.25, 0.5], ["Sb", "4i", 0.1293, 0, 0.2634], ["Sb", "4i", 0.1777, 0, 0.0213], ["Sb", "8j", 0.0212, 0.3509, 0.8717], ["Sb", "8j", 0.1452, 0.153, 0.6681]], "relaxed_in": "r²SCAN+rVV10", "starting_structure": "a calculated one from the Alexandria database"}, "ground_state": {"method": "r²SCAN+rVV10", "program": "dft", "energy_above_hull_meV_per_atom": 96, "magnetic_order": "none"}, "notes_on_the_results": {"notes": ["The plasma frequency is 2.30 eV at 12° from the normal to the bc plane, 1.62 along b and 1.12 at 12° from c, with a root mean square of 1.75. On their own k-mesh, these sums have 0.27 states per eV and atom at the Fermi level.", "The resistivity times λ is 40.2 × 10⁻¹⁶ Ω m² at 13° from the normal to the bc plane, 66.9 along b and 141 at 13° from c, with a harmonic mean of 64.0."]}, "run_times": {"this_property": ["r²SCAN+rVV10 single point with band energies, 10 runs (16 atoms, 105 k-points): from 35 s (bands at 55 k-points) to 4.4 min (bands at 1,332 k-points) on 16 vCPUs, summing to 21 min.", "BoltzTraP2, band interpolation and Boltzmann transport, 5 runs (16 atoms, 5 bands): from 3 s (143 irreducible k-points) to 43 s (2,663 irreducible k-points) on 4 vCPUs, summing to 58 s.", "Together these used 5.7 vCPU-hours."]}}